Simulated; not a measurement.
{"formula": "Sc2Se3", "space_group": "C2/m", "property": "point defect", "of": {"defect": "interstitial H"}, "method": {"name": "HSE06 supercell at one k-point, with the atoms held where r²SCAN left them after a search in PBEsol, and corrected for its size", "program": "VASP 6.6.1, with our DFT code for the band gap and the permittivities, and pydefect 0.10.1 for the correction", "known_error": "Hydrogen's levels were 0.09 eV from measured ones on average in eight semiconductors."}, "notes": ["Charges from +1 to −1 were calculated, in a supercell of 50 atoms whose images lie 10.9 Å apart. There, at one mean-value k-point, away from Γ, VASP relaxed twelve defect structures with PBEsol, and then, with r²SCAN, the best at each charge that the defect held. A relaxation stops, often at its first step in the second functional, once it is predicted to gain under 4 meV more in the first or 8 meV in the second, and that gain is counted. One that runs out of steps may have up to 50 meV left. The size correction (after Kumagai and Oba) uses a static permittivity of 22 to 24 by axis.", "Only its likeliest places were calculated, so a lower one may have been missed. Only the nearest neighbours are listed, so longer bonds may be left out."], "caution": "Some of these results are doubtful; see the notes after them.", "structure": {"cell": {"a": 6.67, "b": 11.542, "c": 6.666, "beta": 109.55}, "sites": [["Sc", "2a", 0, 0, 0], ["Sc", "2d", 0, 0.5, 0.5], ["Sc", "4g", 0, 0.3339, 0], ["Se", "4i", 0.2565, 0, 0.7514], ["Se", "8j", 0.2487, 0.3362, 0.7553]], "relaxed_in": "r²SCAN", "starting_structure": "a calculated one from the Alexandria database"}, "values": {"host_band_gap_eV": 1.4, "stable_charges": [1, -1], "further_charges_may_be_stable": true, "transition_levels": [{"charges": "+1/-1", "above_valence_band_eV": 1.29, "below_conduction_band_eV": 0.11}]}, "ground_state": {"method": "r²SCAN", "program": "our DFT code", "energy_above_hull_meV_per_atom": 0, "magnetic_order": "none"}, "notes_on_the_results": {"notes": ["VASP then ran HSE06 on three of the defect's structures and on the perfect cell, with the atoms held. Those are the states that were stable in r²SCAN or might become so, and the hybrid hasn't tested any other charge. The valence-band top is the perfect cell's highest level, moved by r²SCAN's step from its k-point to the true top, and the gap of 1.4 eV is HSE06's by our DFT code.", "As the Fermi level rises through the gap, the defect's charge goes from +1 to −1. (+1/−1) lies 1.29 eV above the valence-band top and 0.11 eV below the conduction-band bottom. It takes more than one electron at once, but there the charge 0 lies 0.09 eV higher by a hydrogen-like estimate, so near that a negative U isn't shown.", "Counting from the valence-band top, the study from r²SCAN's energies, in the same gap, has (+1/−1) at 1.18 eV.", "At a charge of +1, it has 1 Se at 1.53 Å. At a charge of −1, it has 2 Sc at 1.87 Å.", "The level (+1/−1) lies so near the conduction-band bottom that the charge −1 may not be stable.", "Another form of this crystal is 2 meV per atom lower, so this one may be unstable to a distortion that this supercell can't hold.", "The remaining notes are on the crystal's structure and ground state.", "At its size, the gap in r²SCAN is typically 20 to 40% too narrow, by our tests, and can be under half the real one."]}, "run_times": {"this_property": ["Our DFT code, r²SCAN single point (10 atoms, 36 k-points): 6 s on 4 vCPUs (AMD EPYC).", "Our DFT code, HSE06 single point (10 atoms, 4×4×4 k-mesh): 45 s on 16 vCPUs (AMD EPYC).", "Our DFT code, r²SCAN single point with band energies (10 atoms, 84 k-points, bands at 4 k-points): 13 s on 4 vCPUs (AMD EPYC).", "Our DFT code, r²SCAN DFPT Γ-point phonons, permittivity and Born charges with their ground state (10 atoms, 4×4×4 k-mesh, 6×6×6 k-mesh for the density and further k-points of its own for the field's response): 92 s on 16 vCPUs (AMD EPYC).", "pydefect, finite-size charge corrections, 14 runs: 2 to 3 s each on 4 vCPUs, summing to 33 s.", "Its runs, timed or not, include those on the perfect crystal, and the semilocal search for the defect's structures."]}}